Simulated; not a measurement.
{"series": "IrCl3* → IrCl2* + Cl* on IrSi(011)", "what_changes": "the layer that covers the face", "about": "These values are gathered from the members' own records, and the series may have further members that aren't given here. A pair of members is compared in the methods that have both. The methods disagree on it if two put it in opposite orders, each by more than any stated margin, and it's otherwise too close to tell if one is within that margin. Signs are counted likewise. A percentage is null where the mean size is within the margin. Agreement between methods doesn't show that they're right.", "quantities": [{"quantity": "the top above the free molecule, in eV", "methods_and_checks": ["Plane-wave PAW DFT. rev-vdW-DF2 made the structures and vibrations, from starts that learned potentials proposed, and r²SCAN+rVV10, optB88-vdW and RPBE are single points on those structures. optB88-vdW is close kin to rev-vdW-DF2, so their agreement shows little. RPBE has no dispersion, so it binds large fragments too weakly, to the slab and to each other. A star marks what is adsorbed. Energies are electronic, with no zero-point energy unless they say so. PET-MAD ran with D3 dispersion. A covered cell keeps its whole layer, and no barrier to getting through that is counted. Against 15 barriers of small molecules on Ru, Rh, Ir and NiAl, derived from measurements (three are those of functionals that match molecular beams, one of them RPBE), the mean absolute error was 0.41 eV (46% of the mean size) in rev-vdW-DF2, 0.50 (55%) in r²SCAN+rVV10, 0.35 (39%) in optB88-vdW and 0.16 (18%) in RPBE. On average rev-vdW-DF2 put the 7 from the gas 0.56 eV (77%) too low, the 5 splittings on the surface 0.29 eV (31%) too low and the 3 recombinations 0.28 eV (22%) too high. In rev-vdW-DF2, 29 differences between them of over 0.2 eV (0.87 on average) were 58% off, and 86% had the right sign. So rev-vdW-DF2 missed our pass mark (0.2 eV and 25%, with differences under 50% off and 85% right in sign). RPBE met it. Trends between faces are barely tested. No measured case had a halogen, a precursor or a large ligand, or was on Mo or a silicide. That check is of clean faces. Among spectators only two values were checked, water's binding among O on Ru and CO's barrier to burning among O on Rh (with 0.44 of a layer, against the measured 0.5), and the mean absolute error was 0.18 eV (20% of the mean size) in rev-vdW-DF2, 0.33 (37%) in r²SCAN+rVV10, 0.18 (21%) in optB88-vdW and 0.27 (30%) in RPBE. These are too few for a pass."], "members": [{"member": "N(CH3)2*, 6 in the cell, or 3.8 a nm²", "note": "The Ir–Cl distance is already 2.88 Å in the minimum before this saddle, which is past what counts as a bond. Its own record lists doubts. ", "rev-vdW-DF2": -4.05, "r²SCAN+rVV10": -4.39, "optB88-vdW": -4.09, "RPBE": -1.89}, {"member": "CH3*, 12 in the cell, or 7.6 a nm²", "note": "On the lowest proposed path DFT found no saddle, and its start relaxed straight to the products. Its own record lists doubts. ", "r²SCAN+rVV10": -3.12, "optB88-vdW": -2.87, "RPBE": -0.37}, {"member": "Cl*, 12 in the cell, or 7.6 a nm²", "note": "On the lowest proposed path DFT found no saddle, and its start relaxed straight to the products. Its own record lists doubts. ", "r²SCAN+rVV10": -2.97, "optB88-vdW": -2.95, "RPBE": -0.33}, {"member": "Si*, 12 in the cell, or 7.6 a nm²", "note": "On the lowest proposed path DFT found no saddle, and its start relaxed straight to the products. Its own record lists doubts.", "rev-vdW-DF2": -6.32, "r²SCAN+rVV10": -6.64, "optB88-vdW": -6.36, "RPBE": -4.99}, {"member": "I*, 13 in the cell, or 8.3 a nm²", "note": "On the lowest proposed path DFT couldn't converge this step's saddle, so the barrier is only an estimate, which may be too high or too low. Its own record lists doubts. ", "rev-vdW-DF2": -2.43, "r²SCAN+rVV10": -2.36, "optB88-vdW": -2.09, "RPBE": 0.2}, {"member": "H*, 20 in the cell, or 12.7 a nm²", "note": "On the lowest proposed path DFT found no saddle, and its products relaxed straight back to the reactants. The path may rise further, so the barrier is a lower bound for it. Its own record lists doubts.", "rev-vdW-DF2": -3.12, "r²SCAN+rVV10": -3.29, "optB88-vdW": -2.96, "RPBE": -1.65}, {"member": "Ir*, 30 in the cell, or 19.1 a nm²", "note": "Its own record lists doubts.", "rev-vdW-DF2": -6.08, "r²SCAN+rVV10": -6.36, "optB88-vdW": -5.86, "RPBE": -4.41}]}]}